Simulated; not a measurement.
{"formula": "LuCo3B2", "space_group": "P6/mmm", "property": "sound speeds, the Debye temperature, and rough estimates of the thermal conductivity", "method": {"name": "Christoffel's equation for sound, starting from the crystal as relaxed in vdW-DF2", "program": "VASP 6.6.1", "run_in": "vdW-DF2", "by_quantity": ["Debye temperature, longitudinal speed of sound, transverse speed of sound: vdW-DF2, from the elastic constants"], "in_general": "The elastic constants, from strained cells in the ground state's own method, give the speeds and the Debye temperature. Cahill's model gives the conductivity of a glass, and Slack's formula a rough one for the crystal, with no scattering calculated and the anharmonicity guessed from Poisson's ratio. In our test on 51 measured crystals, with r²SCAN's elastic constants, Slack's was typically off by a factor of 2.6, either way. The ground state's own program gives the stresses. Our own scripts fit the elastic constants to them, and apply the published formulas."}, "structure": {"cell": {"a": 5.047, "c": 3.062}, "sites": [["Lu", "1a", 0, 0, 0], ["Co", "3g", 0.5, 0, 0.5], ["B", "2c", "1/3", "2/3", 0]], "relaxed_in": "vdW-DF2", "starting_structure": "a measured one from the Crystallography Open Database"}, "values": {"longitudinal_sound_speed_of_a_polycrystal_in_km/s": 6.02, "shear_sound_speed_of_a_polycrystal_in_km/s": 3.44, "Debye_mean_of_the_sound_speeds_in_km/s": 3.82, "highest_sound_speed_in_any_direction_in_km/s": 6.09, "lowest_sound_speed_in_any_direction_in_km/s": 3.18, "acoustic_impedance_of_a_polycrystal_in_MRayl": 55.2, "Debye_temperature_from_the_elastic_constants_in_K": 507, "least_lattice_thermal_conductivity_at_300_K_by_Cahill's_model_in_W/(m_K)": 1.2, "lattice_thermal_conductivity_at_300_K_by_Slack's_formula_in_W/(m_K)": null}, "notes_on_the_results": {"notes": ["Sound, from the elastic constants by VASP's vdW-DF2: in a polycrystal 6.02 km/s lengthwise and 3.44 in shear, from a bulk modulus of 187 GPa, a shear modulus of 108 GPa and a density of 9.18 g/cm³. Its acoustic impedance is 55.2 MRayl.", "The three waves' speeds in km/s are 6.07, 3.66 and 3.45 along a; 5.69, 3.45 and 3.45 along c. Over all directions they range from 3.18 to 6.09.", "Debye temperature: 507 K, from a mean speed of 3.82 km/s, which is over the single crystal's directions and weights the slowest waves most.", "Cahill's model gives 1.20 W/(m K) at 300 K for the conductivity that its lattice would have as a glass, which is roughly the least that it could have.", "In vdW-DF2 it is a metal, whose electrons carry and scatter heat, so Slack's estimate is left out."]}, "run_times": {"this_calculation": ["The learned potential PET-OMat, finite-difference Hessian to precondition DFT's relaxation, 4 runs (6 atoms): 1 to 10 s each on 4 vCPUs (Intel Xeon), summing to 22 s.", "VASP, vdW-DF2 relaxation in a fixed cell for the elastic constants, 4 runs (6 atoms, 4,312 k-points): from 2.0 min (1 step) to 42 min (2 steps) on 16 vCPUs (AMD EPYC), summing to 68 min.", "Together these used 18 vCPU-hours."]}}